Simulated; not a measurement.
{"material": "amorphous SiO₂/largely crystalline HfO₂ with an oxide layer of Ge, at 3.6×10¹⁴ cations/cm²", "family": "thinner and thicker dipole layers between amorphous silica and largely crystalline hafnia", "design": {"dopant": "Ge", "codopant": null, "share": 50, "cations": 4}, "added_cations_1e14_per_cm2": {"Ge": 3.63}, "method": "Learned potentials made this structure. NEP89 quenched the two films, and PET-MAD relaxed them, and then, with every mass set to 25 u, melted the middle of the stack at 5000 K, held it at 3200 K for 4.5 ps, cooled it to 1400 K in 9 ps and then to 100 K, and relaxed it. r²SCAN at 500 eV (PAW, Γ point, dipole correction) then relaxed it for up to 12 steps, towards 0.12 eV/Å. Atoms tagged 0 stayed where the potentials put them, and those tagged 2 moved as one body. The undoped stacks' and crystalline oxides' values were calculated beforehand in the DFT code, with the same PAW files. A threshold shift is the vacuum step of a blank, which is the same stack with a layer of HfO₂, less this stack's. The blank's layer has as many cations as this one. What HSE06 adds to the blank is taken from a blank with eight. No cell was tested for whether bonds still join the silica to the hafnia.", "check_against_measurements": "At this dose the method failed its check. With La, Al and Y, mean shifts from the blank were 0.165 V off, where predicting no shift gives 0.166, though the three came out in the measured order. From the stack with no layer, which wasn't the check's zero, they were 0.05 V off. The measured values were interpolated or scaled from other doses, and the other elements and quantities are unchecked at this one. No measured shift was compared for Ge.", "limits": "There is no silicon channel, gate metal or fixed charge, and the layer was put at the interface by hand. The potentials have no explicit long-range electrostatics. PET-MAD's energies favour large dipoles more than r²SCAN's do, so it probably exaggerates differences between layers. The slab's free faces can set its gap. The melt's height is fixed by an assumed volume for each oxide, which the added thickness mostly repeats.", "note": "This is one small glass. Its step scatters from glass to glass by 0.6 to 1.2 V, depending on the layer, so only the mean of many is a prediction. A state's shares are as the DFT code divides it among the atoms, and another division would give other shares.", "zero_of_the_shifts": "The blank only adds HfO₂ to HfO₂, which should shift nothing, yet its vacuum step lies 0.21 ± 0.05 V from that of the stack with no layer, for an unknown cause. So the zero of these shifts is unsure by about that much, and those from the blank were mostly more negative than the measured ones.", "threshold_shift_of_all_cells_V": {"mean": 0.013, "standard_error": 0.075, "cells": 125, "mean_from_the_stack_with_no_layer": 0.232}, "r2SCAN": {"vacuum_step_hafnia_less_silica_eV": -0.262, "slab_gap_eV": 3.238, "highest_filled_state_shares": {"O": 0.96, "Si": 0.0, "Hf": 0.04, "Ge": 0.0}, "lowest_empty_state_shares": {"O": 0.48, "Si": 0.02, "Hf": 0.32, "Ge": 0.18}, "threshold_shift_V": -1.008, "largest_force_left_eV_per_angstrom": 0.6, "dopants": {"Ge": {"effective_coordination_number": 4.2, "oxygen_bond_angstrom": 1.783, "share_of_its_oxygens_on_Si": 0.31, "share_of_its_oxygens_on_Hf": 0.81}}, "Si_O_Si_bridges": 43, "oxygens_on_one_Si": 10, "O_O_bonds": 0}, "structure_from_the_learned_potentials": {"cell_angstrom": [10.5, 10.5, 28.0], "elements": "O O Si Si O O O O O Si O O O Si Si Si O O Si O Si O O Si O Si O Si O O O O O O O Si Si O Si O Si Si Si O O O Si Si O Si O O O O Si O O Si O O O O O O Si O O O O O Si O Hf O O O O Hf Hf Hf O O O O O Hf O Hf O Hf O O O O Hf Hf O O Hf O O O Hf Hf Hf O O O O Hf O O Hf O O Hf Hf O O O O O O O O Hf O Hf O O O O Hf O O O Hf Hf O Hf O O Hf O O O O O O Ge O Ge Ge O O Ge", "tags": "010111000101001111101011001110110110000000100001010000011011101101010011221212221111212121112222121211121222112221121122122111121112122122211212111111111111", "positions_angstrom": [[4.548, 9.423, 6.34], [9.806, 3.414, 9.435], [1.286, 8.733, 8.949], [0.179, 2.094, 9.864], [2.131, 1.277, 13.022], [3.758, 2.218, 11.118], [8.358, 1.677, 8.51], [8.595, 7.397, 7.804], [8.01, 4.345, 7.616], [4.234, 5.914, 10.369], [7.079, 8.586, 5.851], [9.804, 0.934, 10.587], [4.397, 6.359, 8.727], [4.321, 5.8, 7.231], [5.798, 0.404, 10.897], [3.323, 8.98, 10.968], [9.216, 8.974, 9.984], [9.03, 6.149, 13.285], [9.621, 6.347, 11.748], [0.946, 1.65, 8.493], [9.364, 7.526, 9.242], [2.76, 8.645, 8.262], [5.802, 1.7, 9.763], [2.412, 2.456, 12.003], [8.089, 6.135, 5.624], [7.242, 4.876, 6.271], [7.889, 1.907, 13.983], [4.402, 2.747, 9.715], [4.506, 10.066, 10.537], [6.336, 0.711, 5.368], [3.898, 7.551, 10.707], [2.693, 5.408, 10.796], [6.229, 2.314, 7.408], [1.226, 9.643, 14.501], [1.498, 6.12, 13.349], [0.662, 1.818, 6.882], [0.393, 9.435, 6.275], [3.767, 2.085, 8.342], [6.037, 2.273, 5.81], [2.039, 2.406, 6.306], [8.977, 3.139, 8.079], [6.831, 1.205, 8.408], [8.762, 10.239, 10.851], [0.237, 0.528, 5.976], [6.647, 10.227, 7.787], [4.456, 2.57, 5.669], [3.451, 2.866, 6.925], [7.359, 0.507, 13.394], [1.895, 8.942, 5.833], [1.685, 5.197, 12.008], [9.952, 2.892, 6.797], [6.951, 3.549, 5.299], [3.434, 4.455, 7.207], [9.718, 8.455, 5.681], [8.378, 7.651, 6.216], [4.774, 4.261, 9.842], [1.253, 2.591, 10.914], [3.227, 8.516, 6.688], [6.85, 10.07, 14.624], [0.169, 5.139, 11.442], [1.832, 9.383, 10.346], [3.613, 6.975, 6.36], [9.112, 0.472, 16.085], [6.287, 5.924, 14.543], [6.135, 9.835, 6.29], [8.764, 6.508, 10.374], [0.512, 7.299, 9.126], [5.208, 5.809, 11.801], [0.296, 9.447, 7.888], [5.799, 5.492, 6.665], [5.254, 6.542, 13.258], [8.45, 10.193, 12.453], [1.492, 0.061, 21.172], [5.327, 8.815, 20.692], [3.985, 9.23, 17.426], [0.124, 0.065, 22.644], [6.961, 7.056, 19.035], [9.33, 1.81, 22.272], [1.492, 7.061, 21.17], [9.33, 8.809, 22.274], [5.473, 5.543, 17.447], [9.734, 5.442, 17.915], [8.056, 6.783, 16.585], [6.202, 0.015, 18.972], [5.372, 7.064, 22.65], [7.285, 7.953, 14.956], [8.184, 0.06, 22.7], [5.617, 2.028, 18.6], [2.604, 1.811, 20.888], [7.494, 5.318, 18.083], [6.85, 3.588, 19.005], [3.95, 0.11, 14.75], [0.125, 7.064, 22.645], [8.184, 3.561, 22.699], [4.077, 8.809, 22.276], [6.741, 7.061, 21.177], [4.096, 7.35, 19.06], [0.077, 5.317, 20.687], [3.504, 5.458, 18.675], [7.852, 1.811, 20.888], [3.146, 9.106, 12.564], [4.131, 1.251, 17.442], [10.006, 7.181, 16.9], [1.492, 3.561, 21.171], [2.428, 8.63, 18.576], [8.184, 7.06, 22.701], [5.373, 0.063, 22.649], [7.853, 5.312, 20.887], [1.995, 0.053, 19.103], [2.468, 1.861, 18.342], [7.855, 8.81, 20.888], [5.373, 3.563, 22.651], [4.076, 5.31, 22.277], [1.415, 3.651, 18.763], [1.066, 4.076, 15.956], [4.077, 1.81, 22.277], [5.203, 10.44, 16.165], [1.635, 6.872, 19.048], [0.078, 8.815, 20.688], [5.326, 5.316, 20.693], [1.406, 1.4, 16.773], [0.124, 3.562, 22.643], [2.932, 3.562, 22.699], [3.989, 3.372, 18.778], [3.88, 6.449, 14.087], [8.141, 2.196, 15.961], [9.377, 2.916, 17.345], [6.742, 0.06, 21.177], [6.26, 8.676, 16.568], [4.208, 4.009, 15.328], [6.12, 7.923, 13.292], [2.932, 0.06, 22.699], [5.656, 8.544, 18.562], [0.077, 1.816, 20.686], [2.606, 8.811, 20.884], [0.616, 8.831, 17.419], [9.328, 5.311, 22.273], [6.741, 3.561, 21.177], [5.326, 1.816, 20.693], [2.532, 5.242, 15.083], [6.057, 0.807, 12.413], [2.931, 7.061, 22.698], [0.403, 10.376, 16.137], [2.604, 5.311, 20.886], [10.417, 7.771, 12.168], [0.702, 6.664, 15.464], [2.862, 5.891, 16.915], [9.378, 8.269, 15.003], [2.29, 3.867, 12.83], [10.467, 7.208, 13.89], [7.237, 10.467, 10.234], [0.224, 3.982, 17.462], [2.632, 10.262, 13.702], [7.189, 4.102, 16.28], [6.474, 1.505, 16.735], [5.633, 4.836, 15.801]]}, "structure_after_r2SCAN": {"cell_angstrom": [10.5, 10.5, 28.0], "elements": "O O Si Si O O O O O Si O O O Si Si Si O O Si O Si O O Si O Si O Si O O O O O O O Si Si O Si O Si Si Si O O O Si Si O Si O O O O Si O O Si O O O O O O Si O O O O O Si O Hf O O O O Hf Hf Hf O O O O O Hf O Hf O Hf O O O O Hf Hf O O Hf O O O Hf Hf Hf O O O O Hf O O Hf O O Hf Hf O O O O O O O O Hf O Hf O O O O Hf O O O Hf Hf O Hf O O Hf O O O O O O Ge O Ge Ge O O Ge", "tags": "010111000101001111101011001110110110000000100001010000011011101101010011221212221111212121112222121211121222112221121122122111121112122122211212111111111111", "positions_angstrom": [[4.548, 9.423, 6.34], [9.821, 3.41, 9.432], [1.286, 8.733, 8.949], [0.18, 2.085, 9.866], [2.19, 1.181, 13.098], [3.737, 2.129, 11.123], [8.358, 1.677, 8.51], [8.595, 7.397, 7.804], [8.01, 4.345, 7.616], [4.148, 5.819, 10.316], [7.079, 8.586, 5.851], [9.8, 0.921, 10.56], [4.397, 6.359, 8.727], [4.321, 5.8, 7.231], [5.807, 0.266, 10.786], [3.365, 8.932, 10.801], [9.256, 8.974, 9.867], [8.981, 6.384, 13.312], [9.629, 6.418, 11.832], [0.946, 1.65, 8.493], [9.373, 7.49, 9.237], [2.76, 8.645, 8.262], [5.786, 1.659, 9.765], [2.406, 2.368, 12.044], [8.089, 6.135, 5.624], [7.242, 4.876, 6.271], [8.004, 1.621, 13.774], [4.391, 2.692, 9.732], [4.609, 9.884, 10.22], [6.336, 0.711, 5.368], [3.629, 7.405, 10.673], [2.618, 5.184, 10.644], [6.229, 2.314, 7.408], [1.433, 9.189, 14.213], [1.766, 6.206, 13.145], [0.662, 1.818, 6.882], [0.393, 9.435, 6.275], [3.767, 2.085, 8.342], [6.037, 2.273, 5.81], [2.039, 2.406, 6.306], [8.977, 3.139, 8.079], [6.831, 1.205, 8.408], [8.788, 10.199, 10.742], [0.237, 0.528, 5.976], [6.647, 10.227, 7.787], [4.456, 2.57, 5.669], [3.451, 2.866, 6.925], [7.399, 0.226, 13.253], [1.895, 8.942, 5.833], [1.671, 5.137, 11.925], [9.952, 2.892, 6.797], [6.951, 3.549, 5.299], [3.434, 4.455, 7.207], [9.718, 8.455, 5.681], [8.378, 7.651, 6.216], [4.774, 4.202, 9.798], [1.23, 2.504, 10.973], [3.227, 8.516, 6.688], [7.052, 9.754, 14.482], [0.096, 5.12, 11.574], [1.843, 9.419, 10.325], [3.613, 6.975, 6.36], [9.26, 0.261, 16.156], [6.415, 5.589, 14.276], [6.135, 9.835, 6.29], [8.792, 6.544, 10.426], [0.512, 7.299, 9.126], [5.105, 5.74, 11.72], [0.296, 9.447, 7.888], [5.799, 5.492, 6.665], [5.333, 6.395, 13.193], [8.492, 9.952, 12.306], [1.778, -0.483, 20.885], [5.612, 8.271, 20.406], [4.282, 8.621, 17.141], [0.409, -0.479, 22.358], [7.276, 6.474, 18.734], [9.615, 1.267, 21.985], [1.777, 6.517, 20.884], [9.615, 8.265, 21.988], [5.685, 5.101, 17.204], [10.016, 5.128, 17.883], [8.449, 6.282, 16.235], [6.464, -0.544, 18.642], [5.658, 6.52, 22.364], [7.676, 7.499, 14.656], [8.469, -0.483, 22.413], [5.819, 1.502, 18.354], [2.89, 1.267, 20.601], [7.825, 4.728, 17.725], [7.058, 3.077, 18.707], [4.075, -0.166, 14.729], [0.41, 6.52, 22.358], [8.469, 3.018, 22.412], [4.362, 8.266, 21.989], [7.026, 6.517, 20.89], [4.357, 6.828, 18.863], [0.362, 4.773, 20.401], [3.859, 4.932, 18.447], [8.137, 1.267, 20.602], [3.493, 9.229, 12.368], [4.34, 0.639, 17.294], [10.297, 6.79, 16.832], [1.777, 3.017, 20.884], [2.719, 8.126, 18.325], [8.469, 6.516, 22.415], [5.658, -0.481, 22.362], [8.138, 4.768, 20.601], [2.261, -0.458, 18.83], [2.659, 1.331, 18.034], [8.14, 8.266, 20.602], [5.658, 3.019, 22.364], [4.362, 4.767, 21.99], [1.578, 3.098, 18.492], [1.154, 3.818, 15.744], [4.362, 1.266, 21.991], [5.48, 9.916, 15.983], [1.827, 6.426, 18.753], [0.363, 8.272, 20.401], [5.612, 4.772, 20.407], [1.622, 0.876, 16.438], [0.409, 3.018, 22.356], [3.217, 3.018, 22.412], [4.195, 2.846, 18.478], [4.044, 6.378, 14.154], [8.244, 1.88, 15.737], [9.344, 2.886, 17.138], [7.027, -0.484, 20.89], [6.613, 8.164, 16.311], [4.309, 3.729, 14.947], [6.297, 7.694, 13.158], [3.217, -0.483, 22.413], [5.958, 7.952, 18.264], [0.362, 1.272, 20.399], [2.891, 8.268, 20.598], [0.825, 8.506, 17.269], [9.614, 4.767, 21.986], [7.026, 3.018, 20.89], [5.611, 1.272, 20.406], [2.659, 5.021, 14.886], [6.038, 0.513, 12.339], [3.216, 6.517, 22.411], [0.425, 9.922, 15.937], [2.89, 4.768, 20.6], [10.554, 7.781, 12.102], [0.983, 6.502, 15.318], [3.098, 5.414, 16.746], [9.712, 8.267, 14.985], [2.263, 3.816, 12.82], [10.976, 7.47, 13.82], [7.279, 10.48, 10.126], [0.404, 3.659, 17.29], [2.821, 10.133, 13.613], [7.282, 3.726, 15.914], [6.608, 1.12, 16.466], [5.73, 4.505, 15.518]]}, "run_times": ["melt and quench of 2 cells with the learned potential PET-MAD, 64 runs (156 atoms): 2,518 to 5,607 s each on 4 vCPUs (AMD EPYC, Intel Xeon).", "r²SCAN relaxation, 128 runs (156 atoms): 89 to 1,239 s each on 16 vCPUs (AMD EPYC, Intel Xeon).", "HSE06 single point, 3 runs (156 atoms): 444 to 1,556 s each on 16 vCPUs (AMD EPYC, Intel Xeon)."]}